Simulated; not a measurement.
{"defect": "interstitial N", "place": "0.2 Å into the amorphous In₃GaZn₂O₈ from interface 1, amorphous In₃GaZn₂O₈ under amorphous Al₂O₃", "stack": "amorphous Al₂O₃ on amorphous In₃GaZn₂O₈", "series": ["an interstitial at one place by the interface (at atom O134) in a stack of amorphous Al₂O₃ on amorphous In₃GaZn₂O₈, by its element"], "model": "The clean cell has 270 atoms and is 11.0 × 11.0 Å in the plane. It repeats 15 Å of amorphous In₃GaZn₂O₈ and 12 Å of amorphous Al₂O₃, with no vacuum. The periodic stack has 15 Å of amorphous In₃GaZn₂O₈ and 12 Å of amorphous Al₂O₃, with two abrupt interfaces and no hydrogen. Both glasses were melted and quenched together, with walls to keep their cations from mixing, on the learned potential NEP89, and then annealed on the learned potential PET-MAD, while a restraint kept the layers from polarising along the normal. This one was chosen from 8 that r²SCAN relaxed, by their energies, gaps, built-in fields and odd coordinations. It was quenched as InGaZnO₄, and In then replaced half of the Ga, evenly in depth and on the sites with more neighbours. r²SCAN aged it by keeping whichever of 882 local disturbances lowered it, and relaxed its atoms and its period at a fixed area. The glass rearranged on that replacement, with atoms moving by up to 2.1 Å, so a site may have other neighbours than in the InGaZnO₄ stack. It is one model of many possible local structures.", "method": "Plane-wave PAW DFT in our DFT code, with waves that fade out about a cutoff of 510 eV and end at 561, the one k-point (¼, ¼, ¼) and 0.01 eV of Gaussian smearing. The meta-GGA r²SCAN and the screened hybrid HSE06 each relaxed all the atoms, at a fixed lattice. The learned potential PET-MAD, which knows no charge, relaxed 78 starts near this site and proposed 32 forms. Rough neutral single points, and then the relaxed states' orbitals, suggested which charges could be stable with the Fermi level between about -0.1 and 3.9 eV on HSE06's scale below. No charge past ±4 was tried, nor past ±2 in a cell that differs from the clean one only by an O atom or an added H. This case is an exception, as its search went on to +5. r²SCAN relaxed the likeliest forms, and some that were built by rule, with the charge +5, +4, +3, +2, +1, 0, −1, −2 or −3. In each charge that it held, it also relaxed any new form among the lowest two that another learned potential found from those forms and 32 or more distortions. That search had two rounds, whose starts and forms are counted together, repeats included. The second had more and other distortions, and handed up to twice as many forms to r²SCAN. In the end, in the model of the images, one Gaussian and its dipole were replaced, unless that gave a lower energy, by three Gaussian charges of either sign, at the defect's centre and 4 Å above and below it, which add up to its own and are fitted to the far atoms' potential. The forms were then ranked again. HSE06 relaxed the lowest of them and further starts, with the charge +3, +2, +1, 0 or −1. Each charge's lowest state was then solved again, in every functional, with a free spin and a search for lower electronic states. A charge counts only if it stays at the defect. Its periodic images are removed by this study's own solution of Komsa and Pasquarello's model, with a Gaussian charge and a fitted dipole between layers of calculated permittivity, lined up at the far atoms. As a check, HSE06 relaxed each state again in a cell of twice the area, without that search. A layer's band edges are calculated apart, in the same functional on a k-mesh, and lined up by the potential at its inner atoms. They are the bulk material's, and lack a thin layer's confinement, though a monolayer's are those of the lone sheet. A crystal's have r²SCAN's shift from spin–orbit coupling, which nothing else has, and a glass's lie in the tails of its bands. No energy has vibrations or temperature.", "known_errors": "Against 10 measured levels of dangling bonds at Si and SiC under SiO₂, HSE06 was 0.58 eV off on average (28% of the gap). That failed our check, as it did no better between like cases than predicting no change. On Si its +1/0 levels were on average 0.31 eV too low (28%), and its 0/−1 levels 0.13 eV too high (12%). On SiC those of a C adatom over a second-layer C, which may not be the measured centre, were 2.01 eV too high (62%). Against 46 measured levels of main-group defects in bulk crystals, placed in the middle of such stacks' channels, HSE06 gave a value for 43, and was 0.13 eV off on average (7% of the gap). That missed our marks, but beat predicting no change between like cases. Against 24 measured levels of transition metals placed likewise, HSE06 was 0.18 eV off on average (13% of the gap). That passed our check. Against 9 measured levels in insulators, which are less surely assigned, HSE06 gave a value for 7, and was 0.54 eV off on average (8% of the insulator's calculated gap), mostly too low. That missed our marks, but beat predicting no change between like cases. Against 36 measured valence offsets at insulators, HSE06 was 0.73 eV off on average (36% of their size), mostly too low. That missed our marks, but beat predicting no change between like cases. HSE06's isotropic hyperfine couplings were a median of 22% from 9 measured ones. That missed our marks, but beat predicting no change between like cases. A 4×4 k-mesh moved r²SCAN's formation energies of seven defects by up to 0.03 eV (about 1%) in a stack on Si that is 12 Å wide, and a Si vacancy's by 0.18 eV (about 5%) in one of 11 Å. The search for forms had one round unless the method says two, and it can miss a lower one, above all in a glass. After one round, a harder search put some charge over 0.1 eV lower in r²SCAN in 18 of 70 random defects, by 0.55 eV on average (19% of those formation energies) and up to 1.3. After two, a third round did so in 8 of 50 others, by 0.47 eV on average (23% of those formation energies) and up to 1.0. A state with fewer than two unpaired electrons had our DFT code's light search for lower electronic states, and its standard one lowered none of 180 such states. In 139 defects, VASP's r²SCAN levels on the same structures differed by 0.02 eV on average (0.8% of the first layer's HSE06 gap).", "notes": ["In HSE06 these atoms have left their sites in the clean stack, by up to 1.5 Å: in charge −1, O134. The energies and levels of such a charge include that rearrangement.", "In charge 0 the atoms ended in different forms in HSE06 and r²SCAN, so part of their difference is one of structure.", "In HSE06's charge +3 the stack has rebonded well beyond the defect, and an atom over 5 Å away has moved by over 1 Å. Its energy and levels include that rearrangement.", "A cell of twice the area moves HSE06's energy of charge +3 by +0.17 eV and 0 by +0.21 eV, so the values aren't converged to better than that.", "In a cell of twice the area, charge +1 relaxed to other bonds, which is part of its change there.", "A level within about 1 eV of an edge of amorphous In₃GaZn₂O₈ may be that of a carrier which the glass traps by itself, beside the defect.", "In charge +3 it lies 1.3 Å into the amorphous In₃GaZn₂O₈ from interface 1, amorphous In₃GaZn₂O₈ under amorphous Al₂O₃.", "In charge +2 it lies 1.3 Å into the amorphous In₃GaZn₂O₈ from interface 1, amorphous In₃GaZn₂O₈ under amorphous Al₂O₃.", "In HSE06 the valence band of amorphous Al₂O₃ reaches into the gap of amorphous In₃GaZn₂O₈, to 0.17 eV, so a level or a Fermi level under that lies in that band.", "At a level outside the gap of amorphous In₃GaZn₂O₈, one of the two charges would in time give its carrier to those bands. It stays at the defect here, since this thin cell's gap is wider or its own atoms hold it."], "conventions": "Edges, levels and orbitals count from each functional's own valence edge of amorphous In₃GaZn₂O₈, where that layer comes nearest to the defect. A formation energy has the Fermi level there, and exchanges atoms with N₂ molecules. Atoms keep their numbers in the clean stack. The near atoms' places count from the defect's centre, with z across the layers. Each is at its periodic image nearest that, so a bond may cross the cell's edge. An IAO charge is an atom's charge in our DFT code's intrinsic atomic orbitals. A distortion includes any shift of whole layers against each other, which so small a cell can exaggerate.", "band_edges_eV": {"HSE06": {"amorphous In₃GaZn₂O₈": {"valence": 0.0, "conduction": 2.26}, "amorphous Al₂O₃": {"valence": 0.17, "conduction": 5.61}}, "HISS": {"amorphous In₃GaZn₂O₈": {"valence": 0.0, "conduction": 3.19}, "amorphous Al₂O₃": {"valence": 0.08, "conduction": 6.59}}, "TASK": {"amorphous In₃GaZn₂O₈": {"valence": 0.0, "conduction": 2.07}, "amorphous Al₂O₃": {"valence": 0.06, "conduction": 6.17}}, "r²SCAN": {"amorphous In₃GaZn₂O₈": {"valence": 0.0, "conduction": 1.18}, "amorphous Al₂O₃": {"valence": 0.16, "conduction": 4.53}}}, "lowest held charges as the Fermi level rises through the gap of amorphous In₃GaZn₂O₈": {"HSE06": ["+3", "+2", "0"], "HISS": ["+3", "+2", "0"], "TASK": ["+3", "+1", "−1"], "r²SCAN": ["+3", "+1"]}, "charge_transition_levels": [{"charges": "+3/+2", "eV": {"HSE06": 1.85, "HISS": 2.03, "TASK": 1.02, "r²SCAN": 0.99}, "against amorphous In₃GaZn₂O₈": {"in the gap": ["HSE06", "HISS", "TASK", "r²SCAN"]}, "in_HSE06": {"both_charges_can_be_the_lowest": true, "mass_weighted_distortion_angstrom_root_u": 15.9, "note": "The two charges differ in their bonds, so the distortion and any relaxation energy include that rebonding, which may have a barrier.", "note_on_the_distortion": "Its largest move is O246's, about 5 Å from the defect, and may be a rearrangement of the stack's own. The atoms within 5 Å of the defect give 10.7 Å√u.", "from the edges of amorphous In₃GaZn₂O₈, eV": {"over_valence": 1.85, "under_conduction": 0.41}, "from the edges of amorphous Al₂O₃, eV": {"over_valence": 1.68, "under_conduction": 3.76}, "at the fixed atoms of charge +2": {"vertical_level_eV": -0.54, "relaxation_energy_eV": 2.39}, "eV in a cell of twice the area": 1.65}}, {"charges": "+3/+1", "eV": {"HSE06": 1.94, "HISS": 2.34, "TASK": 0.61, "r²SCAN": 0.91}, "against amorphous In₃GaZn₂O₈": {"in the gap": ["HSE06", "HISS", "TASK", "r²SCAN"]}}, {"charges": "+2/+1", "eV": {"HSE06": 2.02, "HISS": 2.65, "TASK": 0.2, "r²SCAN": 0.84}, "against amorphous In₃GaZn₂O₈": {"in the gap": ["HSE06", "HISS", "TASK", "r²SCAN"]}, "in_HSE06": {"both_charges_can_be_the_lowest": false, "mass_weighted_distortion_angstrom_root_u": 25.8, "note": "The two charges differ in their bonds, so the distortion and any relaxation energy include that rebonding, which may have a barrier.", "from the edges of amorphous In₃GaZn₂O₈, eV": {"over_valence": 2.02, "under_conduction": 0.24}, "from the edges of amorphous Al₂O₃, eV": {"over_valence": 1.85, "under_conduction": 3.59}, "eV in a cell of twice the area": 2.17}}, {"charges": "+2/0", "eV": {"HSE06": 1.94, "HISS": 2.39, "TASK": 1.03, "r²SCAN": 1.15}, "against amorphous In₃GaZn₂O₈": {"in the gap": ["HSE06", "HISS", "TASK", "r²SCAN"]}, "in_HSE06": {"both_charges_can_be_the_lowest": true, "mass_weighted_distortion_angstrom_root_u": 15.9, "note": "The two charges differ in their bonds, so the distortion and any relaxation energy include that rebonding, which may have a barrier.", "from the edges of amorphous In₃GaZn₂O₈, eV": {"over_valence": 1.94, "under_conduction": 0.33}, "from the edges of amorphous Al₂O₃, eV": {"over_valence": 1.76, "under_conduction": 3.67}, "eV in a cell of twice the area": 2.06}}, {"charges": "+1/0", "eV": {"HSE06": 1.85, "HISS": 2.14, "TASK": 1.85, "r²SCAN": 1.46}, "against amorphous In₃GaZn₂O₈": {"in the gap": ["HSE06", "HISS", "TASK"], "over the conduction edge": ["r²SCAN"]}, "in_HSE06": {"both_charges_can_be_the_lowest": false, "mass_weighted_distortion_angstrom_root_u": 27.6, "note": "The two charges differ in their bonds, so the distortion and any relaxation energy include that rebonding, which may have a barrier.", "from the edges of amorphous In₃GaZn₂O₈, eV": {"over_valence": 1.85, "under_conduction": 0.41}, "from the edges of amorphous Al₂O₃, eV": {"over_valence": 1.68, "under_conduction": 3.76}, "at the fixed atoms of charge 0": {"vertical_level_eV": -0.17, "relaxation_energy_eV": 2.02}, "eV in a cell of twice the area": 1.94}}, {"charges": "0/−1", "eV": {"HSE06": 2.75, "HISS": 3.4, "TASK": 1.58, "r²SCAN": 1.46}, "against amorphous In₃GaZn₂O₈": {"over the conduction edge": ["HSE06", "HISS", "r²SCAN"], "in the gap": ["TASK"]}, "in_HSE06": {"both_charges_can_be_the_lowest": true, "mass_weighted_distortion_angstrom_root_u": 22.4, "note": "The two charges differ in their bonds, so the distortion and any relaxation energy include that rebonding, which may have a barrier.", "from the edges of amorphous In₃GaZn₂O₈, eV": {"over_valence": 2.75, "under_conduction": -0.49}, "from the edges of amorphous Al₂O₃, eV": {"over_valence": 2.58, "under_conduction": 2.86}, "at the fixed atoms of charge −1": {"vertical_level_eV": 0.23, "relaxation_energy_eV": 2.52}, "eV in a cell of twice the area": 2.57}}], "U = E(q+1) + E(q−1) − 2E(q), in eV, by q": {"+2": {"HSE06": 0.17, "HISS": 0.61, "TASK": -0.82, "r²SCAN": -0.15}, "+1": {"HSE06": -0.17, "HISS": -0.51, "TASK": 1.65, "r²SCAN": 0.62}, "0": {"HSE06": 0.9, "HISS": 1.26, "TASK": -0.27, "r²SCAN": 0.0}}, "charge_states": [{"charge": "+3", "formation_energy_eV": {"HSE06": -1.87, "HISS": -3.08, "r²SCAN": 0.85}, "in_HSE06": {"net_spin_moment_mu_B": 0, "atoms": [{"atom": "N271", "bonds_angstrom": {"O117": 1.21, "O106": 1.26, "In31": 2.41}, "bond_angles_degrees": [114.9, 118.2, 123.0], "iao_charge": 0.36}, {"atom": "Ga8", "bonds_angstrom": {"O253": 1.807, "O204": 1.818, "O83": 1.856, "O246": 1.898}, "bond_angles_degrees": [86.3, 91.7, 99.3, 100.6, 144.1, 148.5], "iao_charge": 1.14, "iao_charge_in_the_clean_stack": 1.11}, {"atom": "O117", "bonds_angstrom": {"N271": 1.21, "In25": 2.329}, "bond_angles_degrees": [100.2], "iao_charge": -0.26, "iao_charge_in_the_clean_stack": -0.82}, {"atom": "Ga11", "bonds_angstrom": {"O193": 1.824, "O101": 1.893, "O216": 1.894, "O264": 1.916}, "bond_angles_degrees": [81.3, 91.1, 99.6, 104.5, 145.0, 147.2], "iao_charge": 1.11, "iao_charge_in_the_clean_stack": 1.11}, {"atom": "O106", "bonds_angstrom": {"N271": 1.26, "Al179": 2.246, "In25": 2.44}, "bond_angles_degrees": [93.2, 112.2, 144.7], "iao_charge": -0.34, "iao_charge_in_the_clean_stack": -0.85}, {"atom": "In26", "bonds_angstrom": {"O93": 2.081, "O80": 2.098, "O69": 2.133, "O76": 2.253, "O87": 2.324, "O214": 2.327}, "iao_charge": 1.24, "iao_charge_in_the_clean_stack": 1.22}, {"atom": "O198", "bonds_angstrom": {"Zn51": 1.957, "Ga16": 2.131, "In4": 2.138, "In27": 2.239}, "bond_angles_degrees": [90.7, 91.4, 99.8, 99.8, 115.3, 146.4], "iao_charge": -0.94, "iao_charge_in_the_clean_stack": -0.96}, {"atom": "In31", "bonds_angstrom": {"O130": 2.009, "O70": 2.063, "O112": 2.087, "O206": 2.102, "N271": 2.41}, "iao_charge": 1.19, "iao_charge_in_the_clean_stack": 1.25}], "new_bonds_angstrom": {"Ga8–O246": 1.9, "Ga11–O264": 1.92, "Ga16–O198": 2.13, "Ga18–O129": 2.03, "In26–O214": 2.33, "In31–N271": 2.41, "Zn44–O104": 2.05, "O73–Al151": 1.93, "O106–N271": 1.26, "O115–Al182": 2.24, "O117–N271": 1.21, "O139–Al141": 2.11, "Al178–O199": 1.97}, "broken_bonds_angstrom": {"Ga8–O117": 3.02, "Ga11–O106": 2.7, "In26–O198": 3.39, "In31–O117": 3.23, "In40–O246": 3.36, "Zn44–O264": 3.06, "Al141–O219": 2.5, "Al150–O199": 2.97, "Al151–O233": 2.55}, "largest_move_of_a_host_atom_angstrom": {"within 5 Å": 1.08, "beyond": 1.23}, "localised_orbitals": [{"eV": 2.8, "spin": "both", "filling": 0.0, "share_on_the_near_atoms": 0.96, "largest_shares": {"N271": 0.45, "O117": 0.25, "O106": 0.18}}], "included_correction_for_periodic_images_eV": 0.71, "near_atoms_angstrom": {"O106": [0.62, 0.35, 0.0], "N271": [1.21, 0.01, -1.06], "Ga11": [-1.98, -0.38, -0.04], "O216": [-1.81, 1.5, -0.09], "O117": [2.06, -0.84, -0.92], "Al179": [-0.25, 2.41, -0.13], "O264": [-1.28, -2.05, 0.59], "In25": [1.94, -1.17, 1.38], "O122": [0.3, -1.55, 2.61], "O193": [-2.36, -0.85, -1.76], "O134": [1.53, 2.72, 0.56], "O101": [-2.64, -0.32, 1.73], "Al178": [-1.53, -1.61, 2.41], "O112": [-0.03, 2.85, -1.82], "O205": [0.33, 1.15, 3.22], "In31": [1.19, 1.55, -2.91], "O225": [1.67, -3.04, 0.5], "O70": [0.06, 0.01, -3.69], "O204": [3.84, 0.92, 0.5], "O130": [2.87, 2.05, -1.93], "O83": [4.64, -1.76, 0.31], "Ga8": [4.96, -0.12, -0.49], "O246": [-4.78, 1.18, -1.07], "O206": [1.58, 2.11, -4.9], "O253": [5.19, -0.89, -2.11], "In4": [3.72, 2.53, -10.17], "Ga16": [5.4, -0.13, -11.05], "O87": [3.64, 4.57, -10.95], "O214": [2.38, -5.11, 11.38], "O69": [4.04, 2.98, 11.76], "O198": [4.47, 1.58, -11.93], "O93": [1.22, 3.38, 12.74], "Zn51": [3.2, 0.43, -12.87], "O76": [1.54, -5.32, -12.11], "In27": [-5.28, 1.78, 12.42], "In26": [3.03, 4.37, 13.02], "O80": [4.46, -5.09, 12.9]}}, "change of HSE06's formation energy in a cell of twice the area, eV": 0.17, "higher_forms_without_the_electronic_search": {"r²SCAN": [{"eV_higher": 0.26, "net_spin_moment_mu_B": 0, "new_bonds_angstrom": {"Ga8–O246": 1.91, "Ga11–O264": 1.95, "In12–O253": 2.5, "In31–N271": 2.38, "Zn44–O104": 2.05, "O106–N271": 1.27, "O115–Al182": 2.27, "O117–N271": 1.22, "Al169–O268": 2.2}, "broken_bonds_angstrom": {"Ga8–O117": 2.97, "Ga11–O106": 2.62, "In25–O106": 2.59, "In31–O117": 3.18, "In40–O246": 3.3, "Zn44–O264": 2.91}}, {"eV_higher": 0.7, "net_spin_moment_mu_B": 0, "new_bonds_angstrom": {"Ga8–O130": 1.93, "Ga11–O264": 2.02, "Ga11–N271": 2.28, "In25–O83": 2.35, "Zn44–O104": 2.09, "O106–N271": 1.31, "O115–Al182": 2.11, "O117–N271": 1.21, "O134–Al171": 2.15, "Al172–O221": 1.97}, "broken_bonds_angstrom": {"Ga8–O117": 3.45, "Ga11–O106": 2.7, "In25–O117": 2.73, "In31–O117": 3.09, "In40–O130": 3.36, "Zn44–O264": 2.73}}, {"eV_higher": 0.95, "net_spin_moment_mu_B": 0, "new_bonds_angstrom": {"In38–O138": 2.46, "Zn47–O268": 2.08, "O82–N271": 1.34, "O98–Al182": 2.15, "O105–Al153": 1.9, "O115–Al182": 1.88, "O134–N271": 1.2, "Al149–O246": 1.77, "Al171–N271": 2.0, "Al172–O221": 2.02}, "broken_bonds_angstrom": {"In40–O105": 3.47, "O82–Al153": 2.39, "O82–Al176": 2.77, "O134–Al149": 2.74, "O134–Al179": 2.75, "O134–Al182": 2.78, "Al176–O228": 2.48}}, {"eV_higher": 0.99, "net_spin_moment_mu_B": 0, "new_bonds_angstrom": {"Zn47–O268": 2.14, "O82–N271": 1.31, "O105–Al153": 1.92, "O115–Al182": 1.96, "O134–N271": 1.22, "Al149–O246": 1.8, "Al149–N271": 2.14, "Al172–O221": 2.02}, "broken_bonds_angstrom": {"In40–O105": 3.48, "O82–Al153": 2.72, "O82–Al176": 3.01, "O134–Al149": 3.02, "O134–Al179": 2.6, "Al176–O228": 2.54}}, {"eV_higher": 1.3, "net_spin_moment_mu_B": 0, "new_bonds_angstrom": {"Ga11–O264": 1.96, "In31–O218": 2.35, "Zn44–O104": 2.12, "O62–N271": 1.28, "O73–Al151": 1.95, "O98–Al182": 2.21, "O105–Al153": 1.94, "O115–Al182": 1.84, "O134–N271": 1.22, "O139–Al141": 2.16, "Al149–O246": 1.8, "Al178–O199": 1.97, "Al179–N271": 1.97, "Al192–O230": 1.98}, "broken_bonds_angstrom": {"In40–O105": 3.6, "Zn44–O264": 2.95, "O62–Al179": 2.84, "O62–Al192": 3.01, "O134–Al149": 3.01, "O134–Al179": 2.79, "O134–Al182": 2.81, "Al141–O219": 2.48, "Al150–O199": 3.0, "Al151–O233": 2.45, "Al180–O230": 2.55}}]}}, {"charge": "+2", "formation_energy_eV": {"HSE06": -0.02, "HISS": -1.05, "r²SCAN": 1.84}, "in_HSE06": {"net_spin_moment_mu_B": 1, "atoms": [{"atom": "N271", "bonds_angstrom": {"O117": 1.318, "O106": 1.354, "In31": 2.303}, "bond_angles_degrees": [109.7, 122.1, 123.4], "iao_charge": 0.14}, {"atom": "In31", "bonds_angstrom": {"O130": 2.013, "O70": 2.075, "O112": 2.11, "O206": 2.115, "N271": 2.303}, "iao_charge": 1.19, "iao_charge_in_the_clean_stack": 1.25}, {"atom": "O117", "bonds_angstrom": {"N271": 1.318, "Ga8": 2.077, "In25": 2.185}, "bond_angles_degrees": [100.2, 106.0, 130.7], "iao_charge": -0.41, "iao_charge_in_the_clean_stack": -0.82}, {"atom": "Zn44", "bonds_angstrom": {"O193": 1.88, "O138": 1.896, "O104": 2.083, "O74": 2.097}, "bond_angles_degrees": [89.6, 89.8, 100.2, 105.3, 110.9, 147.0], "iao_charge": 1.51, "iao_charge_in_the_clean_stack": 1.52}, {"atom": "O264", "bonds_angstrom": {"Al178": 1.775, "Ga11": 2.014, "In14": 2.138}, "bond_angles_degrees": [91.5, 109.6, 158.8], "iao_charge": -0.89, "iao_charge_in_the_clean_stack": -1.0}], "new_bonds_angstrom": {"Ga11–O264": 2.01, "In31–N271": 2.3, "Zn44–O104": 2.08, "O106–N271": 1.35, "O117–N271": 1.32}, "broken_bonds_angstrom": {"In31–O117": 3.2, "Zn44–O264": 2.79}, "largest_move_of_a_host_atom_angstrom": {"within 5 Å": 0.71, "beyond": 0.33}, "hirshfeld_spins": {"N271": 0.58, "O117": 0.19, "O106": 0.14}, "hyperfine_couplings_MHz": [{"atom": "N271", "isotope": "N-14", "isotropic": 49.7, "principal_values": [8.5, 10.0, 130.7]}, {"atom": "O117", "isotope": "O-17", "isotropic": -31.5, "principal_values": [-97.2, 0.0, 2.8]}, {"atom": "O106", "isotope": "O-17", "isotropic": -13.9, "principal_values": [-60.6, 8.0, 10.9]}, {"atom": "Ga8", "isotope": "Ga-69", "isotropic": 41.8, "principal_values": [36.4, 36.8, 52.3]}], "localised_orbitals": [{"eV": -0.01, "spin": "up", "filling": 1.0, "share_on_the_near_atoms": 0.92, "largest_shares": {"N271": 0.43, "O117": 0.21, "O106": 0.17}}, {"eV": 3.55, "spin": "down", "filling": 0.0, "share_on_the_near_atoms": 0.94, "largest_shares": {"N271": 0.53, "O117": 0.16, "O106": 0.12}}], "included_correction_for_periodic_images_eV": 0.31, "near_atoms_angstrom": {"O106": [0.31, 0.25, -0.07], "N271": [1.15, 0.04, -1.12], "Ga11": [-1.82, -0.29, -0.13], "In25": [1.56, -1.14, 1.33], "O117": [2.14, -0.73, -0.74], "Al179": [-0.29, 2.36, -0.19], "O216": [-1.93, 1.6, -0.13], "O264": [-1.32, -2.16, 0.43], "O101": [-2.51, -0.32, 1.67], "O134": [1.5, 2.6, 0.52], "O193": [-2.34, -0.77, -1.8], "O122": [0.06, -1.57, 2.64], "Al178": [-1.64, -1.79, 2.13], "O112": [0.04, 2.79, -1.87], "O225": [1.58, -3.07, 0.52], "In31": [1.32, 1.48, -2.91], "O205": [0.2, 1.0, 3.44], "O70": [0.13, 0.0, -3.73], "Zn44": [-2.28, -2.62, -2.15], "O130": [3.04, 1.93, -1.96], "Ga8": [4.19, -0.38, -0.7], "In14": [-0.76, -4.22, 0.23], "O138": [-1.71, -4.33, -1.57], "O104": [-1.87, -2.77, -4.19], "O206": [1.63, 2.12, -4.9], "O74": [-4.2, -3.38, -2.49]}}, "change of HSE06's formation energy in a cell of twice the area, eV": -0.03, "higher_forms_without_the_electronic_search": {"r²SCAN": [{"eV_higher": 0.2, "net_spin_moment_mu_B": 1, "new_bonds_angstrom": {"In31–O218": 2.38, "Zn47–O268": 2.11, "O105–Al153": 1.94, "O115–Al182": 1.91, "O134–N271": 1.16, "Al149–O246": 1.77, "Al170–O222": 2.2, "Al179–N271": 2.19}, "broken_bonds_angstrom": {"In40–O105": 3.57, "O97–Al187": 2.47, "O134–Al149": 2.88, "O134–Al179": 2.86, "O134–Al182": 2.34, "Al165–O222": 2.76}}, {"eV_higher": 0.26, "net_spin_moment_mu_B": 1, "new_bonds_angstrom": {"Zn47–O268": 2.1, "O98–Al182": 2.21, "O105–Al153": 1.94, "O115–Al182": 1.9, "O134–N271": 1.16, "Al149–O246": 1.78, "Al170–O222": 2.24}, "broken_bonds_angstrom": {"In40–O105": 3.53, "O134–Al149": 2.93, "O134–Al179": 2.64, "O134–Al182": 2.52, "Al165–O222": 2.67}}, {"eV_higher": 1.62, "net_spin_moment_mu_B": 1, "new_bonds_angstrom": {"Ga11–O264": 2.04, "In31–O218": 2.3, "Zn44–O104": 2.08, "O62–N271": 1.35, "O115–Al182": 1.83, "O134–N271": 1.33, "Al179–N271": 1.92}, "broken_bonds_angstrom": {"In14–O115": 2.64, "Zn44–O264": 2.78, "O62–Al179": 2.85, "O134–Al179": 2.91, "O134–Al182": 2.71}}]}}, {"charge": "+1", "formation_energy_eV": {"HSE06": 2.01, "HISS": 1.6, "r²SCAN": 2.68}, "in_HSE06": {"net_spin_moment_mu_B": 2, "atoms": [{"atom": "N271", "bonds_angstrom": {"O134": 1.237, "Al179": 2.214}, "bond_angles_degrees": [102.6], "iao_charge": -0.1}, {"atom": "O134", "bonds_angstrom": {"N271": 1.237, "Al182": 1.966}, "bond_angles_degrees": [110.8], "iao_charge": -0.27, "iao_charge_in_the_clean_stack": -0.89}, {"atom": "In40", "bonds_angstrom": {"O78": 2.046, "O90": 2.066, "O130": 2.086, "O103": 2.111, "O246": 2.345}, "iao_charge": 1.25, "iao_charge_in_the_clean_stack": 1.28}, {"atom": "O105", "bonds_angstrom": {"Al149": 1.711, "Al169": 1.765, "Al153": 1.932}, "bond_angles_degrees": [94.2, 122.4, 138.9], "iao_charge": -0.92, "iao_charge_in_the_clean_stack": -0.91}, {"atom": "Zn47", "bonds_angstrom": {"O246": 1.968, "O216": 1.971, "O226": 1.995, "O268": 2.171}, "bond_angles_degrees": [75.8, 97.0, 102.1, 111.6, 131.7, 143.5], "iao_charge": 1.55, "iao_charge_in_the_clean_stack": 1.53}, {"atom": "O240", "bonds_angstrom": {"Al164": 1.752, "Al153": 1.817, "Al172": 1.921}, "bond_angles_degrees": [97.1, 125.2, 126.3], "iao_charge": -0.92, "iao_charge_in_the_clean_stack": -0.94}, {"atom": "O97", "bonds_angstrom": {"Al165": 1.797, "Al170": 1.827, "In9": 2.193}, "bond_angles_degrees": [104.4, 113.5, 131.2], "iao_charge": -0.87, "iao_charge_in_the_clean_stack": -0.86}, {"atom": "Al187", "bonds_angstrom": {"O99": 1.762, "O92": 1.773, "O251": 1.81, "O249": 1.948}, "bond_angles_degrees": [87.6, 93.4, 104.4, 115.7, 118.0, 124.0], "iao_charge": 1.34, "iao_charge_in_the_clean_stack": 1.33}], "new_bonds_angstrom": {"Zn47–O268": 2.17, "O105–Al153": 1.93, "O115–Al182": 2.0, "O134–N271": 1.24, "Al149–O246": 1.79, "Al179–N271": 2.21}, "broken_bonds_angstrom": {"In40–O105": 3.52, "Zn47–O240": 2.97, "O97–Al187": 2.38, "O134–Al149": 2.96, "O134–Al179": 2.76, "Al165–O222": 2.61}, "largest_move_of_a_host_atom_angstrom": {"within 5 Å": 1.27, "beyond": 0.69}, "hirshfeld_spins": {"N271": 1.12, "O134": 0.56}, "hyperfine_couplings_MHz": [{"atom": "O134", "isotope": "O-17", "isotropic": -27.6, "principal_values": [-66.2, -39.3, 22.6]}, {"atom": "N271", "isotope": "N-14", "isotropic": 20.6, "principal_values": [-15.4, 34.6, 42.5]}, {"atom": "Al182", "isotope": "Al-27", "isotropic": 22.6, "principal_values": [19.5, 19.8, 28.4]}, {"atom": "Al179", "isotope": "Al-27", "isotropic": 8.9, "principal_values": [5.4, 5.5, 15.7]}], "localised_orbitals": [{"eV": 0.15, "spin": "up", "filling": 1.0, "share_on_the_near_atoms": 0.93, "largest_shares": {"N271": 0.5, "O134": 0.28}}, {"eV": 0.49, "spin": "up", "filling": 1.0, "share_on_the_near_atoms": 0.94, "largest_shares": {"N271": 0.46, "O134": 0.31}}, {"eV": 4.19, "spin": "down", "filling": 0.0, "share_on_the_near_atoms": 0.82, "largest_shares": {"N271": 0.44, "O134": 0.21}}, {"eV": 4.4, "spin": "down", "filling": 0.0, "share_on_the_near_atoms": 0.78, "largest_shares": {"N271": 0.42, "O134": 0.2}}], "included_correction_for_periodic_images_eV": 0.04, "near_atoms_angstrom": {"O106": [-0.39, 0.56, 0.02], "In25": [1.15, -0.69, 0.78], "Ga11": [-2.21, 0.27, -0.22], "O117": [2.09, -0.43, -1.13], "Al179": [-0.57, 2.35, -0.21], "N271": [1.53, 2.26, 0.5], "O122": [-0.1, -1.52, 2.34], "O264": [-1.62, -2.41, 0.24], "O101": [-2.73, -0.28, 1.49], "Al178": [-1.81, -1.78, 1.86], "In31": [1.52, 1.25, -2.46], "O216": [-2.37, 2.14, -0.33], "O193": [-2.72, -0.57, -1.75], "O225": [1.52, -2.94, 0.43], "O70": [0.15, -0.03, -3.44], "O205": [0.15, 0.95, 3.41], "O134": [1.87, 3.45, 0.47], "Al164": [-3.44, 1.0, 2.56], "O130": [3.17, 2.44, -1.91], "Al149": [4.3, 2.14, -0.61], "Al172": [4.33, 0.7, 2.16], "Al182": [0.85, 4.51, 1.78], "Zn47": [-4.02, 3.22, -0.32], "O240": [-4.98, 1.6, 1.98], "O226": [-3.87, 3.88, 1.56], "O105": [4.56, 3.48, 0.43], "O246": [-5.18, 2.23, -1.56], "Al169": [3.82, 5.04, 0.8], "In40": [4.55, 3.46, -3.09], "Al153": [5.39, 3.3, 2.16], "O78": [5.01, 1.76, -4.14], "O268": [-4.34, 5.37, -0.48], "O103": [-4.61, 4.42, -3.46], "O90": [3.74, 5.15, -3.97], "O251": [0.25, 0.31, 8.26], "Al165": [0.85, 2.04, 8.5], "O249": [-0.84, -1.87, 9.19], "Al187": [0.51, -0.6, 9.8], "O97": [1.43, 1.56, 10.13], "O99": [1.92, -1.6, 10.13], "Al170": [3.15, 2.08, 10.47], "O92": [-0.43, -0.12, 11.22], "In9": [0.44, 1.62, 12.09]}}, "change of HSE06's formation energy in a cell of twice the area, eV": 0.12, "higher_forms_without_the_electronic_search": {"r²SCAN": [{"eV_higher": 0.08, "net_spin_moment_mu_B": 2, "new_bonds_angstrom": {"Zn47–O268": 2.17, "O105–Al153": 1.93, "O115–Al182": 2.0, "O134–N271": 1.25, "Al149–O246": 1.79, "Al170–O222": 2.21, "Al182–N271": 2.04}, "broken_bonds_angstrom": {"In40–O105": 3.52, "O97–Al187": 2.49, "O134–Al149": 3.04, "O134–Al182": 2.77, "Al165–O222": 2.77}}, {"eV_higher": 0.57, "net_spin_moment_mu_B": 0, "new_bonds_angstrom": {"O105–Al153": 1.94, "O115–Al182": 1.98, "O134–N271": 1.25, "Al149–O246": 1.99, "Al149–N271": 2.11, "Al171–N271": 2.15}, "broken_bonds_angstrom": {"In40–O105": 3.35, "O134–Al149": 2.63, "O134–Al179": 2.85}}, {"eV_higher": 0.6, "net_spin_moment_mu_B": 0, "new_bonds_angstrom": {"Ga11–O264": 2.07, "In31–N271": 2.23, "Zn44–O104": 2.15, "O106–N271": 1.55, "O117–N271": 1.44}, "broken_bonds_angstrom": {"In31–O117": 3.04, "Zn44–O264": 2.64}}, {"eV_higher": 0.76, "net_spin_moment_mu_B": 2, "new_bonds_angstrom": {"O115–Al182": 1.88, "O134–Al171": 2.1, "O134–N271": 1.27, "Al149–O246": 1.9, "Al149–N271": 2.1}, "broken_bonds_angstrom": {"O134–Al149": 3.09, "O134–Al182": 2.78}}, {"eV_higher": 0.84, "net_spin_moment_mu_B": 2, "new_bonds_angstrom": {"Ga11–N271": 2.03, "O106–N271": 1.28, "O134–Al171": 2.1}, "broken_bonds_angstrom": {"Ga11–O106": 2.68, "O134–Al179": 2.58}}, {"eV_higher": 1.07, "net_spin_moment_mu_B": 0, "new_bonds_angstrom": {"In25–N271": 2.24, "O106–N271": 1.25, "Al179–N271": 2.0}, "broken_bonds_angstrom": {"In25–O106": 2.65, "O106–Al179": 2.74}}, {"eV_higher": 1.12, "net_spin_moment_mu_B": 0, "new_bonds_angstrom": {"O115–Al182": 2.14, "O134–N271": 1.24, "Al149–O246": 1.98, "Al149–N271": 2.13, "Al182–N271": 2.08}, "broken_bonds_angstrom": {"O134–Al149": 2.61, "O134–Al182": 2.73}}, {"eV_higher": 1.18, "net_spin_moment_mu_B": 0, "new_bonds_angstrom": {"O115–Al182": 1.99, "O134–N271": 1.31, "Al149–N271": 2.01, "Al179–N271": 1.94}, "broken_bonds_angstrom": {"O134–Al179": 2.79}}, {"eV_higher": 1.51, "net_spin_moment_mu_B": 0, "new_bonds_angstrom": {"Ga11–N271": 1.98, "O106–N271": 1.23, "Al179–N271": 1.9}, "broken_bonds_angstrom": {"Ga11–O106": 2.8, "O106–Al179": 2.61, "Al165–O222": 2.65}}, {"eV_higher": 1.68, "net_spin_moment_mu_B": 0, "new_bonds_angstrom": {"Ga11–O264": 2.1, "In31–O218": 2.37, "Zn44–O104": 2.11, "O62–N271": 1.5, "O115–Al182": 1.97, "O134–N271": 1.48, "Al179–N271": 1.88}, "broken_bonds_angstrom": {"Zn44–O264": 2.68, "O62–Al179": 2.65, "O134–Al179": 2.88}}]}}, {"charge": "0", "formation_energy_eV": {"HSE06": 3.86, "HISS": 3.74, "r²SCAN": 4.14}, "in_HSE06": {"net_spin_moment_mu_B": 1, "atoms": [{"atom": "N271", "bonds_angstrom": {"O106": 1.327, "Ga11": 1.942, "In25": 2.137}, "bond_angles_degrees": [111.0, 113.3, 135.3], "iao_charge": -0.26}, {"atom": "Ga11", "bonds_angstrom": {"O193": 1.815, "O101": 1.898, "O216": 1.941, "N271": 1.942}, "bond_angles_degrees": [92.7, 95.5, 105.4, 106.1, 113.7, 133.7], "iao_charge": 1.07, "iao_charge_in_the_clean_stack": 1.11}, {"atom": "O106", "bonds_angstrom": {"N271": 1.327, "Al179": 1.829, "In31": 2.374}, "bond_angles_degrees": [93.2, 116.2, 134.3], "iao_charge": -0.44, "iao_charge_in_the_clean_stack": -0.85}, {"atom": "In25", "bonds_angstrom": {"O225": 2.057, "O229": 2.094, "N271": 2.137, "O122": 2.179, "O117": 2.234}, "iao_charge": 1.26, "iao_charge_in_the_clean_stack": 1.31}, {"atom": "In31", "bonds_angstrom": {"O130": 1.98, "O70": 2.067, "O112": 2.105, "O206": 2.137, "O106": 2.374}, "iao_charge": 1.24, "iao_charge_in_the_clean_stack": 1.25}, {"atom": "O117", "bonds_angstrom": {"Ga8": 1.843, "Ga7": 1.992, "In25": 2.234}, "bond_angles_degrees": [99.1, 102.7, 124.5], "iao_charge": -0.81, "iao_charge_in_the_clean_stack": -0.82}, {"atom": "Zn44", "bonds_angstrom": {"O193": 1.907, "O138": 1.951, "O74": 2.09, "O104": 2.233}, "bond_angles_degrees": [84.7, 90.4, 97.4, 98.6, 103.7, 159.5], "iao_charge": 1.52, "iao_charge_in_the_clean_stack": 1.52}, {"atom": "O264", "bonds_angstrom": {"Al178": 1.75, "In14": 2.077}, "bond_angles_degrees": [109.2], "iao_charge": -0.94, "iao_charge_in_the_clean_stack": -1.0}], "new_bonds_angstrom": {"Ga7–O117": 1.99, "Ga11–N271": 1.94, "In25–N271": 2.14, "In31–O106": 2.37, "Zn44–O104": 2.23, "Zn59–O138": 2.09, "O106–N271": 1.33, "O115–Al182": 2.27, "O134–Al171": 1.95}, "broken_bonds_angstrom": {"Ga11–O106": 2.72, "In25–O106": 2.93, "In31–O117": 3.91, "Zn44–O264": 2.43, "O134–Al179": 2.88}, "largest_move_of_a_host_atom_angstrom": {"within 5 Å": 1.03, "beyond": 0.62}, "hirshfeld_spins": {"N271": 0.65, "O106": 0.22}, "hyperfine_couplings_MHz": [{"atom": "In25", "isotope": "In-115", "isotropic": -166.4, "principal_values": [-176.2, -165.9, -157.2]}, {"atom": "N271", "isotope": "N-14", "isotropic": 36.6, "principal_values": [-3.6, -0.8, 114.0]}, {"atom": "Ga11", "isotope": "Ga-69", "isotropic": -108.7, "principal_values": [-113.1, -109.5, -103.4]}, {"atom": "O106", "isotope": "O-17", "isotropic": -21.3, "principal_values": [-98.2, 16.1, 18.2]}], "localised_orbitals": [{"eV": -0.18, "spin": "up", "filling": 1.0, "share_on_the_near_atoms": 0.46, "largest_shares": {"N271": 0.22, "O106": 0.11, "O207": 0.09, "O84": 0.06}}, {"eV": 0.13, "spin": "up", "filling": 1.0, "share_on_the_near_atoms": 0.85, "largest_shares": {"N271": 0.32, "O106": 0.27, "O134": 0.06}}, {"eV": 0.24, "spin": "down", "filling": 1.0, "share_on_the_near_atoms": 0.88, "largest_shares": {"N271": 0.33, "O106": 0.24, "O117": 0.06, "Ga11": 0.05}}, {"eV": 3.74, "spin": "down", "filling": 0.0, "share_on_the_near_atoms": 0.86, "largest_shares": {"N271": 0.54, "O106": 0.16}}], "included_correction_for_periodic_images_eV": 0.0, "near_atoms_angstrom": {"N271": [0.0, 0.0, 0.0], "O106": [0.43, 1.13, -0.56], "Ga11": [-1.92, -0.18, -0.18], "In25": [1.53, -1.04, 1.07], "Al179": [-0.66, 2.58, -0.36], "O216": [-2.19, 1.74, -0.27], "O264": [-1.49, -2.39, 0.32], "O122": [0.0, -1.58, 2.52], "O117": [2.47, -1.43, -0.93], "O101": [-2.58, -0.38, 1.59], "O193": [-2.44, -0.84, -1.8], "Al178": [-1.67, -1.87, 1.98], "O134": [1.82, 2.62, 1.1], "In31": [1.08, 1.74, -2.76], "O70": [0.03, 0.12, -3.51], "O205": [0.21, 0.99, 3.37], "O225": [1.51, -3.08, 0.79], "O229": [2.62, 0.14, 2.4], "O112": [-0.1, 3.24, -1.87], "O130": [2.83, 2.06, -1.88], "Zn44": [-2.18, -2.71, -1.98], "Ga7": [2.23, -3.4, -1.01], "Ga8": [4.09, -0.58, -0.78], "In14": [-0.57, -4.25, 0.28], "O138": [-1.58, -4.53, -1.58], "O104": [-1.83, -2.78, -4.19], "O206": [1.52, 2.14, -4.81], "O74": [-4.08, -3.44, -2.46]}}, "change of HSE06's formation energy in a cell of twice the area, eV": 0.21, "higher_forms_without_the_electronic_search": {"r²SCAN": [{"eV_higher": 0.03, "net_spin_moment_mu_B": 1, "new_bonds_angstrom": {"Ga11–N271": 1.91, "In25–N271": 2.18, "O106–N271": 1.38, "O134–Al171": 2.03}, "broken_bonds_angstrom": {"Ga11–O106": 2.67, "O134–Al179": 2.79}}, {"eV_higher": 0.16, "net_spin_moment_mu_B": 1, "new_bonds_angstrom": {"O105–Al153": 1.96, "O115–Al182": 2.02, "O134–N271": 1.39, "Al149–N271": 1.93, "Al179–N271": 2.01}, "broken_bonds_angstrom": {"In40–O105": 3.17, "O134–Al179": 2.72}}, {"eV_higher": 0.21, "net_spin_moment_mu_B": 1, "new_bonds_angstrom": {"O105–Al153": 1.99, "O115–Al182": 2.01, "O134–N271": 1.38, "Al149–N271": 1.89, "Al171–N271": 2.06}, "broken_bonds_angstrom": {"In40–O105": 3.15, "O134–Al179": 2.73}}, {"eV_higher": 0.32, "net_spin_moment_mu_B": 1, "new_bonds_angstrom": {"O115–Al182": 2.05, "O134–N271": 1.42, "Al171–N271": 2.01, "Al179–N271": 1.96}, "broken_bonds_angstrom": {"O134–Al179": 2.63}}, {"eV_higher": 0.35, "net_spin_moment_mu_B": 1, "new_bonds_angstrom": {"O115–Al182": 2.01, "O134–N271": 1.39, "Al149–N271": 1.95, "Al179–N271": 1.98}, "broken_bonds_angstrom": {"O134–Al179": 2.73}}, {"eV_higher": 0.46, "net_spin_moment_mu_B": 1, "new_bonds_angstrom": {"O115–Al182": 2.04, "O134–Al171": 2.0, "O134–N271": 1.37, "Al149–N271": 1.87, "Al156–O210": 2.14, "Al179–N271": 1.94}, "broken_bonds_angstrom": {"O134–Al149": 2.33, "O134–Al179": 2.83}}, {"eV_higher": 0.8, "net_spin_moment_mu_B": 1, "new_bonds_angstrom": {"O134–Al171": 2.05, "Al154–N271": 1.97, "Al171–N271": 1.99, "O205–N271": 1.42}, "broken_bonds_angstrom": {"O134–Al179": 2.4, "Al171–O205": 2.86}}, {"eV_higher": 0.89, "net_spin_moment_mu_B": 1, "new_bonds_angstrom": {"Ga11–N271": 1.92, "O106–N271": 1.34, "Al179–N271": 1.89}, "broken_bonds_angstrom": {"Ga11–O106": 2.71, "O106–Al179": 2.55}}]}}, {"charge": "−1", "formation_energy_eV": {"HSE06": 6.61, "HISS": 7.13, "r²SCAN": 5.61}, "in_HSE06": {"net_spin_moment_mu_B": 0, "atoms": [{"atom": "N271", "bonds_angstrom": {"O134": 1.461, "Al149": 1.851, "Al182": 1.914, "Al179": 2.013}, "bond_angles_degrees": [92.5, 98.8, 101.4, 105.2, 119.4, 135.3], "iao_charge": -0.68}, {"atom": "In25", "bonds_angstrom": {"O117": 2.097, "O106": 2.126, "O122": 2.135, "O134": 2.199, "O225": 2.243}, "iao_charge": 1.32, "iao_charge_in_the_clean_stack": 1.31}, {"atom": "O229", "bonds_angstrom": {"Al171": 1.813, "Al172": 1.891, "Al188": 1.898}, "bond_angles_degrees": [92.6, 97.0, 105.1], "iao_charge": -0.91, "iao_charge_in_the_clean_stack": -0.86}, {"atom": "O97", "bonds_angstrom": {"Al165": 1.791, "Al170": 1.817, "In9": 2.173}, "bond_angles_degrees": [105.5, 114.2, 131.8], "iao_charge": -0.88, "iao_charge_in_the_clean_stack": -0.86}, {"atom": "Al187", "bonds_angstrom": {"O99": 1.752, "O92": 1.767, "O251": 1.809, "O249": 1.902}, "bond_angles_degrees": [89.8, 94.7, 105.7, 115.6, 116.7, 123.6], "iao_charge": 1.33, "iao_charge_in_the_clean_stack": 1.33}, {"atom": "O134", "bonds_angstrom": {"N271": 1.461, "Al171": 1.807, "In25": 2.199}, "bond_angles_degrees": [118.0, 119.9, 121.3], "iao_charge": -0.53, "iao_charge_in_the_clean_stack": -0.89}, {"atom": "Al149", "bonds_angstrom": {"O105": 1.735, "O130": 1.754, "O204": 1.763, "N271": 1.851}, "bond_angles_degrees": [94.0, 109.7, 110.5, 110.7, 111.7, 118.9], "iao_charge": 1.26, "iao_charge_in_the_clean_stack": 1.31}, {"atom": "Al179", "bonds_angstrom": {"O112": 1.77, "O216": 1.859, "O106": 1.889, "O62": 1.893, "N271": 2.013}, "iao_charge": 1.24, "iao_charge_in_the_clean_stack": 1.27}], "new_bonds_angstrom": {"In25–O134": 2.2, "O134–Al171": 1.81, "O134–N271": 1.46, "Al149–N271": 1.85, "Al179–N271": 2.01, "Al182–N271": 1.91, "Al188–O229": 1.9}, "broken_bonds_angstrom": {"In25–O229": 2.99, "O97–Al187": 2.48, "O134–Al149": 2.58, "O134–Al179": 2.66, "O134–Al182": 2.7, "Al165–O222": 2.67}, "largest_move_of_a_host_atom_angstrom": {"within 5 Å": 1.51, "beyond": 0.39}, "localised_orbitals": [{"eV": 0.4, "spin": "both", "filling": 1.0, "share_on_the_near_atoms": 0.85, "largest_shares": {"N271": 0.37, "O134": 0.2, "O112": 0.08}}, {"eV": 0.81, "spin": "both", "filling": 1.0, "share_on_the_near_atoms": 0.87, "largest_shares": {"O134": 0.38, "N271": 0.29}}], "included_correction_for_periodic_images_eV": 0.1, "near_atoms_angstrom": {"O106": [-0.27, 0.5, -0.47], "In25": [1.07, -0.73, 0.62], "Ga11": [-2.09, 0.2, -0.35], "O134": [1.4, 1.31, 1.35], "Al179": [-0.42, 2.37, -0.27], "O117": [2.16, -0.54, -1.17], "O122": [-0.07, -1.35, 2.31], "O264": [-1.47, -2.41, 0.22], "N271": [1.46, 2.45, 0.43], "In31": [1.23, 1.12, -2.43], "O101": [-2.61, -0.28, 1.41], "O216": [-2.25, 2.04, -0.2], "Al178": [-1.73, -1.79, 1.82], "O193": [-2.68, -0.71, -1.8], "O225": [1.57, -2.91, 0.39], "O112": [-0.03, 2.78, -1.95], "O70": [0.08, -0.19, -3.55], "O205": [0.15, 0.98, 3.68], "Al149": [3.15, 2.24, -0.3], "Al171": [1.88, 1.59, 3.07], "O62": [-0.62, 3.86, 0.89], "O229": [2.79, 0.02, 2.95], "O204": [3.99, 0.89, 0.46], "O130": [3.02, 1.99, -2.03], "Al182": [1.09, 3.99, 1.51], "Al172": [4.39, 0.74, 2.26], "O105": [3.97, 3.76, -0.46], "Al188": [3.05, -0.06, 4.83], "O251": [0.27, 0.32, 8.29], "Al165": [0.88, 2.06, 8.5], "O249": [-0.82, -1.87, 9.23], "Al187": [0.5, -0.63, 9.81], "O97": [1.45, 1.64, 10.15], "O99": [1.93, -1.58, 10.16], "Al170": [3.17, 2.12, 10.49], "O92": [-0.43, -0.09, 11.22], "In9": [0.45, 1.66, 12.07]}}, "change of HSE06's formation energy in a cell of twice the area, eV": 0.03, "higher_forms_without_the_electronic_search": {"HSE06": [{"eV_higher": 0.12, "net_spin_moment_mu_B": 0, "new_bonds_angstrom": {"O105–Al153": 1.97, "O115–Al182": 2.06, "O134–N271": 1.52, "Al149–N271": 1.92, "Al171–N271": 2.01, "Al179–N271": 1.95}, "broken_bonds_angstrom": {"In40–O105": 3.02, "O134–Al179": 2.62}}], "r²SCAN": [{"eV_higher": 0.08, "net_spin_moment_mu_B": 0, "new_bonds_angstrom": {"O105–Al153": 1.98, "O115–Al182": 2.06, "O134–N271": 1.55, "Al149–N271": 1.93, "Al171–N271": 2.01, "Al179–N271": 1.95}, "broken_bonds_angstrom": {"In40–O105": 2.99, "O134–Al179": 2.62}}, {"eV_higher": 0.14, "net_spin_moment_mu_B": 0, "new_bonds_angstrom": {"O115–Al182": 2.04, "O134–N271": 1.54, "Al149–N271": 1.96, "Al171–N271": 1.99, "Al179–N271": 1.95}, "broken_bonds_angstrom": {"O134–Al179": 2.61}}, {"eV_higher": 0.28, "net_spin_moment_mu_B": 0, "new_bonds_angstrom": {"Ga7–O117": 1.95, "Ga11–N271": 1.86, "In25–N271": 2.06, "In31–O106": 2.17, "Zn59–O138": 2.08, "O106–N271": 1.47, "O134–Al171": 1.96, "Al156–O210": 2.18}, "broken_bonds_angstrom": {"Ga11–O106": 2.69, "In25–O106": 2.86, "In31–O117": 3.86, "O134–Al179": 2.83}}, {"eV_higher": 0.32, "net_spin_moment_mu_B": 0, "new_bonds_angstrom": {"In25–N271": 2.35, "O134–N271": 1.54, "Al171–N271": 1.95, "Al179–N271": 1.94, "Al188–O229": 2.04}, "broken_bonds_angstrom": {"In25–O229": 2.62, "O134–Al179": 2.54}}, {"eV_higher": 0.37, "net_spin_moment_mu_B": 0, "new_bonds_angstrom": {"Ga11–N271": 1.87, "In25–N271": 2.2, "In31–N271": 2.25, "O106–N271": 1.55, "O134–Al171": 1.99}, "broken_bonds_angstrom": {"Ga11–O106": 2.65, "In31–O206": 2.88, "O134–Al179": 2.88}}, {"eV_higher": 0.41, "net_spin_moment_mu_B": 0, "new_bonds_angstrom": {"In25–O134": 2.29, "O134–N271": 1.48, "Al149–N271": 1.84, "Al171–N271": 1.96, "Al182–N271": 1.88, "Al188–O229": 1.97}, "broken_bonds_angstrom": {"In25–O229": 3.13, "O97–Al187": 2.4, "O134–Al149": 2.56, "O134–Al182": 2.8, "Al165–O222": 2.66}}, {"eV_higher": 0.54, "net_spin_moment_mu_B": 0, "new_bonds_angstrom": {"In25–N271": 2.13, "In31–N271": 2.25, "O106–N271": 1.55, "O134–Al171": 2.01, "Al179–N271": 1.86}, "broken_bonds_angstrom": {"In31–O206": 2.86, "O106–Al179": 2.8, "O134–Al179": 2.73}}, {"eV_higher": 0.57, "net_spin_moment_mu_B": 0, "new_bonds_angstrom": {"In25–N271": 2.28, "In31–O106": 2.4, "O115–Al182": 2.15, "O134–Al171": 1.94, "O134–N271": 1.53, "Al149–N271": 1.93, "Al156–O210": 2.17, "Al179–N271": 1.88}, "broken_bonds_angstrom": {"O134–Al179": 2.89}}, {"eV_higher": 1.09, "net_spin_moment_mu_B": 0, "new_bonds_angstrom": {"In25–N271": 2.27, "In31–O106": 2.33, "O134–Al171": 2.07, "Al171–N271": 1.93, "Al179–N271": 2.21, "Al188–O229": 2.03, "O205–N271": 1.57}, "broken_bonds_angstrom": {"In31–O206": 2.71, "Al171–O205": 2.61}}]}}], "charges_tried_and_not_held": {"r²SCAN": {"−2": "an electron lay in the stack's own empty states, wholly or in part", "−3": "an electron lay in the stack's own empty states, wholly or in part"}}, "agreement_of_the_functionals": {"formation_energies_of_one_sign": "3 of 5"}, "run_times": ["r²SCAN relaxation in our DFT code (270 atoms): 64 s on 16 vCPUs (AMD EPYC).", "search of the defect's forms with the learned potential PET-MAD, 2 runs (271 atoms): 475 to 513 s each on 16 vCPUs (AMD EPYC, Intel Xeon).", "r²SCAN single point with a search for lower states in our DFT code (270 atoms): 129 s on 16 vCPUs (AMD EPYC).", "r²SCAN rough single points on the proposed forms in our DFT code, 8 runs (271 atoms): 143 to 196 s each on 16 vCPUs (AMD EPYC 9755, Intel Xeon 6975P-C).", "r²SCAN relaxation in our DFT code, 70 runs (270 to 271 atoms): 13 to 71 s each on one H100.", "relaxations with a learned potential, and not DFT, 10 runs (271 atoms): 9 to 29 s each on one shared H100.", "r²SCAN single point with a search for lower states in our DFT code, 7 runs (271 atoms): 12 to 30 s each on one H100.", "HSE06 relaxation in our DFT code, 2 runs (270 to 540 atoms): 25 to 32 s each on one H200.", "HSE06 single point with a search for lower states in our DFT code (270 atoms): 598 s on 32 vCPUs (AMD EPYC).", "HSE06 relaxation in our DFT code, 12 runs (271 to 541 atoms): 19 to 120 s each on one H100.", "HSE06 single point with a search for lower states in our DFT code, 9 runs (271 atoms): 38 to 263 s each on one H100.", "HISS single point with a search for lower states in our DFT code, 5 runs (271 atoms): 52 to 133 s each on one H100.", "HISS single point with a search for lower states in our DFT code (270 atoms): 909 s on 32 vCPUs (Intel Xeon).", "TASK single point with a search for lower states in our DFT code, 5 runs (271 atoms): 13 to 25 s each on one H100.", "TASK single point with a search for lower states in our DFT code (270 atoms): 136 s on 16 vCPUs (AMD EPYC)."]}